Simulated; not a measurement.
{"reaction": "AlMe3 + NH3 → AlMe2(NH2) + CH4", "what": "Exchange of Me in trimethylaluminium (TMA) with NH3, in the gas", "ligands": {"Me": "methyl", "NH2": "amido"}, "about": "Each species is calculated as one uncharged molecule in vacuum, in its lowest form found, whatever its form in a real solid, liquid or vapour. Molecules are chosen to fill series, and some have never been made.", "series": ["Exchange of Me in MMe3 with NH3, in the gas", "Exchange of X in AlMe2X with NH3, in the gas", "Exchange of X in AlX3 with NH3, in the gas", "Exchange of Me in AlMe2Z with NH3, in the gas", "Exchange of Me in AlMe3 with a co-reactant, in the gas"], "method": {"program": "The DFT code, in Gaussian basis sets, with all electrons and scalar relativity (X2C).", "structures": "Shapes, conformers and spins were searched with the learned potential OrbMol-v2. The lowest few of each spin were then relaxed in PBE0-D3(BJ), which also gave the harmonic vibrations. That used x2c-TZVPPall on C and H, and the energies' basis on other atoms.", "energies": "Single points on those structures, each with a search for lower electronic states, in x2c-TZVPPall (quadruple zeta from K on) with added diffuse functions, and with no counterpoise correction. Open shells are unrestricted, and so is a singlet where that lowers it. Each species has the spin that is lowest in ωB97M-V, which is the main method. ωB97M(2) is a double hybrid.", "CCSD(T)": "On restricted Hartree–Fock orbitals, in x2c-TZVPPall, plus MP2's change on going to x2c-QZVPPall with added diffuse functions. Hf to Hg instead have cc-pwCVTZ-PP and cc-pwCVQZ-PP, with core potentials. The valence is correlated, with any shells just under it, and the rest is frozen. It isn't extrapolated to a complete basis.", "thermal_terms": "An ideal gas at 1 bar, of rigid rotors with PBE0-D3(BJ)'s unscaled harmonic vibrations. The entropy of modes under about 100 cm⁻¹ is damped by Grimme's formula. Only one conformer counts, so entropies and free energies of floppy molecules are rough. All the methods share these terms, and the spin–orbit shift.", "charges_and_bond_orders": "Intrinsic charges and spin populations come from the DFT code's own form of intrinsic atomic orbitals, and bond orders are Wiberg–Mayer indices in similar orbitals.", "spin_orbit_coupling": "Only degenerate radicals' first-order lowering is counted, from their PBE0 orbitals, or for a free atom from the DFT code's built-in PBE atom."}, "check_against_measurements": "This reaction counts as unchecked, as the check had too few cases like it. On 30 measured exchange enthalpies (nearly all the mean, per ligand, of replacing all of a centre's halides, methyls or hydrides with HF or water), ωB97M-V is off by a mean of 5 kJ/mol (11%), and passes the marks that were set beforehand.", "check_of_the_search": "Of 139 random reactions that were searched again, with 2.5 times the effort and other random starts, 0 of 263 species and 2 of 32 saddles came out over 4 kJ/mol lower. The largest fall in a barrier was 41 kJ/mol (13%). The reaction enthalpies moved by a mean of 0.1 kJ/mol (0.04%). That leaves out 1 whose repeat hadn't ended.", "products_less_reactants": {"enthalpy_at_298_K_kJ_per_mol": {"ωB97M-V": -101.3, "PBE0-D3(BJ)": -97.2, "r²SCAN-D4": -104.1, "ωB97M(2)": -103.0, "CCSD(T)": -104.4}, "agreement": "The 5 values agree on its sign. They span 7 kJ/mol, or 7% of ωB97M-V's.", "its_parts_kJ_per_mol": {"ωB97M-V electronic energy": -102.9, "spin–orbit shift": 0.0, "PBE0-D3(BJ) zero-point energy": 3.6, "heating to 298 K": -2.0}, "PBE0-D3(BJ)_entropy_at_298_K_J_per_mol_K": -18, "ωB97M-V_Gibbs_energy_at_1_bar_kJ_per_mol": {"298 K": -96, "500 K": -93, "700 K": -91}, "D3(BJ)_dispersion's_part_of_PBE0's_value_kJ_per_mol": 0.7}, "barrier": {"path": "One step, in the reactant's spin, in which one molecule of the co-reactant binds to the centre, and passes a hydrogen to the leaving ligand's donor atom. No other mechanism was searched, and one may be faster. Any complex of the two reactants isn't calculated here. Where a Lewis acid meets a base such as NH3 or H2O, the barrier from their complex can be higher by 100 kJ/mol or more.", "search": "It's the lowest found in 16 tries with the learned potential OrbMol-v2, refined in PBE0-D3(BJ). Only the potential's own saddle, which lies close by, was followed downhill to both sides.", "check_against_measurements": "This kind of step is unchecked, as the check had no such case. A check on 9 measured activation energies (of β-hydride elimination from alkyls of B, Al and Ga, and of the decay of SiH4, Si2H6 and GeH4) missed its marks, as only 5 gave a saddle in PBE0. With ωB97M-V added for such saddles, 9 of the same cases give one, and ωB97M-V is off by a mean of 10 kJ/mol (6.3%), and most on Si2H6, whose saddle lies under its products. Its changes between like molecules are 83% off, and too few are clear for a verdict.", "from_the_separate_reactants_to_the_saddle_without_tunnelling": {"enthalpy_at_298_K_kJ_per_mol": {"ωB97M-V": 17.7, "PBE0-D3(BJ)": 3.7, "r²SCAN-D4": -3.6, "ωB97M(2)": 21.1, "CCSD(T)": 19.3}, "agreement": "The 5 values leave its sign open, as at least one is within 4 kJ/mol of zero. They span 25 kJ/mol, or 140% of ωB97M-V's.", "its_parts_kJ_per_mol": {"ωB97M-V electronic energy": 24.5, "spin–orbit shift": 0.0, "PBE0-D3(BJ) zero-point energy": -0.6, "heating to 298 K": -6.2}, "PBE0-D3(BJ)_entropy_at_298_K_J_per_mol_K": -155, "ωB97M-V_Gibbs_energy_at_1_bar_kJ_per_mol": {"298 K": 64, "500 K": 94, "700 K": 123}, "D3(BJ)_dispersion's_part_of_PBE0's_value_kJ_per_mol": -9.6}, "saddle_in_PBE0-D3(BJ)": {"imaginary_wavenumber_cm⁻¹": 1417, "breaking": [{"bond": "N–H", "length_Å": 1.333, "order": 0.41}, {"bond": "Al–C", "length_Å": 2.182, "order": 0.34}], "forming": [{"bond": "C–H", "length_Å": 1.427, "order": 0.38}, {"bond": "Al–N", "length_Å": 1.92, "order": 0.51}], "moving_hydrogen's_intrinsic_charge_e": 0.28, "centre's_intrinsic_charge_e": 1.2, "atoms_Å": "Al 0.000 0.000 0.000; C -1.669 -0.724 0.722; H -1.495 -1.370 1.587; H -2.192 -1.330 -0.025; H -2.360 0.062 1.041; C 0.738 1.496 1.407; H 0.077 2.142 1.988; H 1.719 1.968 1.323; H 0.897 0.604 2.032; C 1.522 -1.092 -0.565; H 1.865 -1.760 0.231; H 1.259 -1.727 -1.418; H 2.381 -0.486 -0.868; N -0.269 1.543 -1.110; H 0.244 1.780 0.098; H -1.186 1.931 -1.277; H 0.335 1.756 -1.890"}}, "rates": {"method": "Transition-state theory for this one path, with no tunnelling or recrossing, for a free precursor molecule in 100 Pa of the co-reactant. It's capped where the step or its reverse would outrun the collisions of hard spheres 5 Å across. Where the two bind by over about 90 kJ/mol, most of the precursor can be held as their complex, and reacts more slowly than this. It's the forward rate alone, in the high-pressure limit, so a small molecule at a reactor's pressure can be far slower, and a surface far faster. The rates aren't checked against measurements, and an error of 10 kJ/mol changes one 8-fold at 300 °C. The methods share their entropies, whose error can be tenfold too, and isn't in the spread.", "200 °C": {"log10_of_the_rate_per_s": {"ωB97M-V": 0.0, "PBE0-D3(BJ)": 1.6, "r²SCAN-D4": 2.4, "ωB97M(2)": -0.3, "CCSD(T)": -0.1}, "spread_across_methods_in_powers_of_ten": 2.7, "in_ωB97M-V": {"set_by": "the saddle", "ΔH_kJ_per_mol": 18, "log10_of_the_prefactor_of_exp(−ΔH/RT)_per_s": 2.1}}, "300 °C": {"log10_of_the_rate_per_s": {"ωB97M-V": 0.5, "PBE0-D3(BJ)": 1.8, "r²SCAN-D4": 2.5, "ωB97M(2)": 0.2, "CCSD(T)": 0.4}, "spread_across_methods_in_powers_of_ten": 2.3, "in_ωB97M-V": {"set_by": "the saddle", "ΔH_kJ_per_mol": 19, "log10_of_the_prefactor_of_exp(−ΔH/RT)_per_s": 2.3}}, "400 °C": {"log10_of_the_rate_per_s": {"ωB97M-V": 0.9, "PBE0-D3(BJ)": 2.0, "r²SCAN-D4": 2.6, "ωB97M(2)": 0.6, "CCSD(T)": 0.8}, "spread_across_methods_in_powers_of_ten": 1.9, "in_ωB97M-V": {"set_by": "the saddle", "ΔH_kJ_per_mol": 20, "log10_of_the_prefactor_of_exp(−ΔH/RT)_per_s": 2.4}}}, "species": [{"species": "AlMe3", "name": "trimethylaluminium (TMA)", "formula": "C3H9Al", "spin": "singlet", "starts_relaxed": {"by the learned potential": 16, "by DFT, until clearly higher": 1}, "in_PBE0-D3(BJ)": {"bonds_to_the_centre": [{"ligand": "Me", "count": 3, "distances_Å": {"Al–C": 1.957}, "bond_order": 0.82, "relaxed_force_constant_N_per_m": 226, "ligand's_intrinsic_charge_e": -0.39}], "angles_degrees": {"C–Al–C": [119, 120, 121]}, "centre's_charge_e": {"intrinsic": 1.19, "Bader": 2.3}, "dipole_moment_D": 0.01, "highest_filled_level_eV": -7.54, "orbital_gap_eV": 7.11, "zero_point_energy_kJ_per_mol": 277.2, "entropy_at_298_K_J_per_mol_K": 356, "strongest_harmonic_infrared_bands_[cm⁻¹,km/mol]": [[710, 88], [755, 318], [1215, 91], [3097, 34], [3124, 45]], "atoms_Å": "Al 0.000 0.000 0.000; C -1.890 -0.506 -0.038; H -2.042 -1.444 0.507; H -2.235 -0.693 -1.060; H -2.550 0.240 0.410; C 0.627 1.535 1.042; H -0.177 2.063 1.559; H 1.144 2.259 0.404; H 1.358 1.224 1.796; C 1.309 -1.064 -0.994; H 1.976 -1.596 -0.306; H 0.851 -1.812 -1.645; H 1.955 -0.432 -1.612"}}, {"species": "NH3", "name": "ammonia", "formula": "H3N", "smiles": "N", "spin": "singlet"}, {"species": "AlMe2(NH2)", "name": "amidodimethylaluminium", "formula": "C2H8AlN", "spin": "singlet", "starts_relaxed": {"by the learned potential": 24, "by DFT, until clearly higher": 1}, "in_PBE0-D3(BJ)": {"bonds_to_the_centre": [{"ligand": "Me", "count": 2, "distances_Å": {"Al–C": 1.953}, "bond_order": 0.82, "relaxed_force_constant_N_per_m": 231, "ligand's_intrinsic_charge_e": -0.39}, {"ligand": "NH2", "count": 1, "distances_Å": {"Al–N": 1.774}, "bond_order": 0.97, "relaxed_force_constant_N_per_m": 379, "ligand's_intrinsic_charge_e": -0.4}], "angles_degrees": {"C–Al–C": [123], "C–Al–N": [118]}, "centre's_charge_e": {"intrinsic": 1.19, "Bader": 2.34}, "dipole_moment_D": 0.49, "highest_filled_level_eV": -7.24, "orbital_gap_eV": 6.79, "zero_point_energy_kJ_per_mol": 253.9, "entropy_at_298_K_J_per_mol_K": 344, "strongest_harmonic_infrared_bands_[cm⁻¹,km/mol]": [[419, 156], [757, 184], [838, 182], [1221, 59], [1567, 54]], "atoms_Å": "Al 0.000 0.000 0.000; C -0.128 -1.938 0.197; H -0.367 -2.213 1.229; H -0.928 -2.350 -0.425; H 0.798 -2.453 -0.071; C -1.532 1.200 0.164; H -1.250 2.255 0.125; H -2.255 1.025 -0.638; H -2.068 1.035 1.103; N 1.590 0.707 -0.344; H 2.445 0.187 -0.453; H 1.775 1.691 -0.452"}}, {"species": "CH4", "name": "methane", "formula": "CH4", "smiles": "C", "spin": "singlet"}], "run_times": ["search over shapes, conformers and spins, with the learned potential OrbMol-v2, 4 runs (4 to 13 atoms): 11 to 128 s each on 4 vCPUs (AMD EPYC).", "PBE0-D3(BJ) relaxations and vibrations, in the DFT code, 4 runs (4 to 13 atoms): 7 to 25 s each on 4 vCPUs (AMD EPYC).", "single points in four functionals, with PBE0's charges and bond orders, in the DFT code, 4 runs (4 to 13 atoms): 14 to 47 s each on 4 vCPUs (AMD EPYC).", "CCSD(T) in a triple-zeta basis, and MP2 in a quadruple-zeta one, in the DFT code, 2 runs (13 to 17 atoms): 12 to 40 s each on 16 vCPUs (AMD EPYC).", "CCSD(T) in a triple-zeta basis, and MP2 in a quadruple-zeta one, in the DFT code, 2 runs (4 to 5 atoms): 3 to 5 s each on 4 vCPUs (AMD EPYC).", "CCSD(T) in a triple-zeta basis, and MP2 in a quadruple-zeta one, in the DFT code (12 atoms): 18 s on 8 vCPUs (AMD EPYC).", "search for the saddle point, with the learned potential OrbMol-v2 (17 atoms): 183 s on 4 vCPUs (AMD EPYC).", "PBE0-D3(BJ) saddle search and vibrations, in the DFT code (17 atoms): 26 s on 8 vCPUs (AMD EPYC).", "single points in four functionals, with PBE0's charges and bond orders, in the DFT code (17 atoms): 34 s on 8 vCPUs (AMD EPYC)."]}